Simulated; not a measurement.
{"formula": "NbCrB4", "space_group": "P6/mmm", "property": "magnetic moments under pressure", "method": {"name": "r²SCAN, from cells of slightly less and more volume with the shape and atoms relaxed, at 0 K", "program": "dft", "known_error": "In our tests of r²SCAN on three strongly magnetic metals, the net moment's fall with pressure was within 12% of the measured one in two of them, but three times too small in YFe₂, and in 29 crystals whose d ln m/d ln V was 1 or more, another meta-GGA found no magnetic order in half, and typically differed by a factor of two in the rest."}, "notes": ["The remaining notes are on the crystal's structure and ground state.", "r²SCAN can give a metal moments that are too large, or that the real one lacks, and can choose the wrong order."], "values": {"log_moment_slope_with_log_volume": 1.45, "hydrostatic_bulk_modulus_GPa": 245}, "structure": {"cell": {"a": 3.044, "c": 6.449}, "sites": [["Nb", "1a", 0, 0, 0], ["Cr", "1b", 0, 0, 0.5], ["B", "4h", "1/3", "2/3", 0.264]], "relaxed_in": "r²SCAN", "starting_structure": "a calculated one from the Open Quantum Materials Database"}, "ground_state": {"method": "r²SCAN", "program": "dft", "energy_above_hull_meV_per_atom": 0, "magnetic_order": "antiferromagnetic"}, "notes_on_the_results": {"notes": ["With 2% less and more volume (steps of 0.02 in ln V), and the shape and atoms relaxed, in the same magnetic order, the pressure changes by +5.09 and −4.70 GPa, which is a bulk modulus of 245 GPa. Each 1% of volume changes a by 0.25% and c by 0.51%.", "The integral of the spin density's size, which is 0.48 μB per atom, changes by −2.95% when squeezed and by +2.84% when stretched, so d ln m/d ln V is 1.45."]}, "run_times": {"this_property": ["r²SCAN relaxation in a fixed cell, 7 runs (12 atoms, 1,024 k-points, spin-polarised): from 5 s to 21 s (both of those: 1 step) on 16 vCPUs, summing to 74 s."]}}